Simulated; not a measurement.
{"formula": "Ca3PaPu2N6", "space_group": "C2/m", "property": "Bader charges", "method": {"name": "r²SCAN, with Bader's analysis of the density", "program": "our DFT code", "known_error": "In our tests on over 100 crystals, our DFT code's and VASP's mean charges of an element differed by 0.01 e in the median, and by about 0.3 e at most, in perchlorates, where our DFT code's match a calculation with all the electrons."}, "notes": ["A Bader charge is not an oxidation state: in a salt it's usually smaller, and in an alloy it also counts how the atoms share the space.", "Our own script averages the atoms' charges, and gives any maximum of the density on a bond between two like atoms of a non-metal or metalloid to those atoms.", "Electrons between the atoms, as in an electride, count as an atom's unless the density has a maximum there.", "The values leave out spin–orbit coupling.", "The remaining notes are on the crystal's structure and ground state.", "Few compounds of Pa have been made, so a missing competing phase is likelier than usual.", "A partly filled 5f shell has several states in r²SCAN, and a calculation can end in one that is up to 0.1 eV per atom above the lowest, with another gap and another ranking of the magnetic orders. In our tests, r²SCAN's volumes for metals with moments on plutonium ran from 6% too small to 10% too large.", "The ground state's moments on plutonium are the spins alone, without the orbital moments that spin–orbit coupling brings. The real moments on plutonium, and their order, may be quite different, and in many such metals they vanish.", "DFT can miss strong correlation in the 5f bands of protactinium and plutonium, so the real states at the Fermi level may be quite different.", "r²SCAN can give a metal moments that are too large, or that the real one lacks, and can choose the wrong order."], "caution": "The crystal's structure or ground state is in some doubt; see the notes after the results.", "values": {"mean_charges_e": {"Ca": 1.45, "Pa": 2.44, "Pu": 1.91, "N": -1.77}, "mean_basin_volumes_Å3": {"Ca": 12.5, "Pa": 16.7, "Pu": 17.5, "N": 15.9}}, "structure": {"cell": {"a": 6.13, "b": 10.581, "c": 6.046, "beta": 109.42}, "sites": [["Ca", "2a", 0, 0, 0], ["Ca", "4g", 0, 0.3332, 0], ["Pa", "2d", 0, 0.5, 0.5], ["Pu", "4h", 0, 0.1659, 0.5], ["N", "4i", 0.2559, 0, 0.7221], ["N", "8j", 0.236, 0.3376, 0.7189]], "relaxed_in": "r²SCAN", "starting_structure": "a calculated one from the Alexandria database"}, "ground_state": {"method": "r²SCAN", "program": "our DFT code", "energy_above_hull_meV_per_atom": 21, "magnetic_order": "ferromagnetic", "kind_of_order_is_decided_in_this_method": false}, "notes_on_the_results": {"notes": ["The remaining notes are on the crystal's structure and ground state.", "The magnetic order is undecided, since the lowest states are too close to rank with confidence."]}, "run_times": {"this_property": ["Our DFT code, r²SCAN single point with Bader charges (12 atoms, 8×8×8 k-mesh, spin-polarised): 3.2 min on 16 vCPUs (Intel Xeon)."]}}